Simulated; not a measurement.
{"formula": "RbCuCl4", "space_group": "P2_1/c", "property": "spin–orbit splittings at the band edges", "method": {"name": "r²SCAN with spin–orbit coupling", "program": "dft", "known_error": "In our tests on 11 semiconductors with no atom heavier than tellurium, r²SCAN's split-off energies were typically 5% under the measured ones (in Carrier and Wei, arXiv:cond-mat/0403409), while its gaps are usually too narrow, and its spin splittings have had only one test against measurement (Sakano et al., arXiv:1205.3005)."}, "notes": ["The bands, and so the gap, were made self-consistent with spin–orbit coupling, with no atom moved.", "The crystal has an inversion, which with time reversal keeps every level twofold, so no band's spins are split.", "Coordinates of k are in the reciprocal axes of the conventional cell."], "caution": "The crystal's structure or ground state is in some doubt; see the notes after the results.", "structure": {"cell": {"a": 6.847, "b": 5.776, "c": 9.39, "beta": 120.58}, "sites": [["Rb", "2a", 0, 0, 0], ["Cu", "2d", 0.5, 0, 0.5], ["Cl", "4e", 0.1372, 0.0131, 0.3916], ["Cl", "4e", 0.4592, 0.7171, 0.334]], "relaxed_in": "r²SCAN+rVV10", "starting_structure": "a calculated one from the Alexandria database"}, "values": {"r²SCAN_gap_without_the_coupling_eV": 0.95, "r²SCAN_gap_with_the_coupling_eV": 0.95, "valence_top_at": "zone-boundary point k = (0.5, 0, 0)", "conduction_bottom_at": "Γ", "valence_spin_splitting_meV": 0, "valence_spin_splitting_coefficient_α_eV_Å": 0, "conduction_spin_splitting_meV": 0, "conduction_spin_splitting_coefficient_α_eV_Å": 0}, "ground_state": {"method": "r²SCAN+rVV10", "program": "dft", "energy_above_hull_meV_per_atom": 35, "magnetic_order": "none"}, "notes_on_the_results": {"notes": ["Without the coupling, neither edge is a threefold level that lies clear of the other bands, so no split-off energy is given.", "The remaining notes are on the crystal's structure and ground state.", "At its size, the gap in r²SCAN+rVV10 is typically 20 to 40% too narrow, by our tests, and can be under half the real one."]}, "run_times": {"this_property": ["r²SCAN single point, 2 runs (12 atoms): 8 s (36 k-points) and 16 s (120 k-points) on 4 vCPUs.", "r²SCAN single point with band energies (12 atoms, 72 k-points, bands at 133 k-points): 12 s on 16 vCPUs (Intel Xeon).", "r²SCAN single point with band energies (12 atoms, 72 k-points, bands at 10 k-points): 20 s on 4 vCPUs (Intel Xeon).", "r²SCAN+SOC single point with band energies (12 atoms, 48 k-points, with a search for the band edges over many further k-points): 8 s on 16 vCPUs (AMD EPYC).", "Together these used 8.3 vCPU-minutes."]}}